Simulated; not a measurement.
{"material": "amorphous SiO₂/largely crystalline HfO₂ with an oxide layer of 75% Li and 25% Mo", "family": "dipole layers between amorphous silica and largely crystalline hafnia", "design": {"dopant": "Mo", "codopant": "Li", "share": 75}, "added_cations_1e14_per_cm2": {"Li": 5.44, "Mo": 1.81}, "method": "Learned potentials made this structure. NEP89 quenched the two films, and PET-MAD relaxed them, and then, with every mass set to 25 u, melted the middle of the stack at 5000 K, held it at 3200 K for 4.5 ps, cooled it to 1400 K in 9 ps and then to 100 K, and relaxed it. r²SCAN at 500 eV (PAW, Γ point, dipole correction) then relaxed it for up to 12 steps, towards 0.12 eV/Å. Atoms tagged 0 stayed where the potentials put them, and those tagged 2 moved as one body. The undoped stacks' and crystalline oxides' values were calculated beforehand in the DFT code, with the same PAW files. A threshold shift is the vacuum step of a blank, which is the same stack with a layer of HfO₂, less this stack's.", "check_against_measurements": "This method missed its check: for six elements, differences between mean shifts were 0.32 V off, where 0.25 was allowed and predicting no change gives 0.44. That supports a large change's direction, and not its size. The other quantities are unchecked. No measured shift was compared for Li. No measured shift was compared for Mo.", "limits": "There is no silicon channel, gate metal or fixed charge, and the layer was put at the interface by hand. The potentials have no explicit long-range electrostatics. PET-MAD's energies favour large dipoles more than r²SCAN's do, so it probably exaggerates differences between layers. The slab's free faces can set its gap. The melt's height is fixed by an assumed volume for each oxide, which the added thickness mostly repeats.", "note": "This is one small glass. Its step scatters from glass to glass by 0.6 to 1.2 V, depending on the layer, so only the mean of many is a prediction. A state's shares are as the DFT code divides it among the atoms, and another division would give other shares.", "zero_of_the_shifts": "The blank only adds HfO₂ to HfO₂, which should shift nothing, yet its vacuum step lies 0.26 ± 0.05 V from that of the stack with no layer, for an unknown cause. So the zero of these shifts is unsure by about that much, and those from the blank were mostly more negative than the measured ones.", "threshold_shift_of_all_cells_V": {"mean": -0.818, "standard_error": 0.082, "cells": 128, "mean_from_the_stack_with_no_layer": -0.553}, "r2SCAN": {"vacuum_step_hafnia_less_silica_eV": -0.89, "slab_gap_eV": 2.514, "highest_filled_state_shares": {"O": 0.94, "Si": 0.0, "Hf": 0.05, "Li": 0.02, "Mo": 0.0}, "lowest_empty_state_shares": {"O": 0.38, "Si": 0.01, "Hf": 0.03, "Li": 0.01, "Mo": 0.58}, "threshold_shift_V": -0.718, "largest_force_left_eV_per_angstrom": 0.101, "dopants": {"Li": {"effective_coordination_number": 3.37, "oxygen_bond_angstrom": 2.06, "share_of_its_oxygens_on_Si": 0.35, "share_of_its_oxygens_on_Hf": 0.65}, "Mo": {"effective_coordination_number": 4.29, "oxygen_bond_angstrom": 1.826, "share_of_its_oxygens_on_Si": 0.18, "share_of_its_oxygens_on_Hf": 0.64}}, "Si_O_Si_bridges": 45, "oxygens_on_one_Si": 6, "O_O_bonds": 0}, "structure_from_the_learned_potentials": {"cell_angstrom": [10.5, 10.5, 28.0], "elements": "O O O Si O Si O Si O O O Si Si O Si O Si O O Si O O O Si Si O O O Si Si O Si O Si O Si O Si O Si O O Si O Si O O O O Si O O O O O O O O O O Si O Si O Si O O O O O Si O Hf Hf O Hf O O O O O O Hf O Hf Hf O Hf O Hf O O O O O Hf Hf Hf O O Hf O Hf O O O O Hf Hf O O O Hf O O O Hf O O Hf O O O Hf O O O O O O Hf O Hf O O O Hf O O Hf O O Hf O O O Li O Li Mo O O Li Li O Mo O O O Li Li", "tags": "11101001101000111110100100000011100101010110010010110101001111001000111022211212212212111122111211121212112121212212112221222121211121221212122111111111111111111", "positions_angstrom": [[2.563, 5.962, 9.971], [3.984, 1.035, 11.874], [5.119, 0.148, 9.812], [3.048, 6.274, 8.417], [5.739, 5.766, 9.721], [3.704, 4.766, 5.952], [3.866, 1.414, 7.463], [3.909, 10.265, 10.817], [1.289, 5.553, 12.308], [5.513, 8.206, 5.338], [3.966, 4.287, 18.272], [8.765, 9.824, 6.27], [5.03, 0.634, 8.279], [2.208, 0.648, 5.514], [2.363, 4.923, 11.271], [0.011, 8.104, 12.513], [5.639, 7.199, 8.951], [8.877, 8.512, 10.405], [8.477, 1.41, 9.775], [8.962, 6.721, 6.461], [9.197, 4.34, 18.398], [8.94, 5.704, 7.741], [10.147, 10.12, 5.426], [5.137, 4.422, 12.844], [7.987, 1.631, 8.257], [7.657, 6.452, 5.491], [0.04, 3.918, 8.898], [5.44, 9.821, 7.388], [5.764, 9.775, 5.781], [8.961, 4.293, 8.538], [3.806, 8.871, 11.543], [7.447, 8.164, 11.031], [1.963, 3.486, 10.602], [3.611, 1.467, 5.862], [2.461, 5.691, 5.349], [7.444, 0.028, 13.176], [8.666, 0.412, 7.46], [9.097, 1.377, 11.248], [1.766, 6.825, 7.596], [1.304, 10.344, 9.07], [6.324, 6.992, 7.535], [8.099, 4.51, 9.884], [4.701, 1.356, 13.264], [6.371, 1.542, 8.33], [6.106, 6.777, 5.929], [9.951, 0.051, 11.671], [8.414, 3.063, 7.608], [5.112, 5.533, 5.526], [2.78, 0.002, 9.639], [1.471, 6.856, 5.987], [6.363, 8.309, 9.848], [0.808, 9.095, 10.043], [4.819, 0.511, 5.186], [5.967, 0.457, 13.694], [8.879, 8.308, 6.866], [6.341, 4.202, 11.759], [3.632, 4.993, 7.573], [3.628, 3.132, 5.54], [3.783, 4.779, 12.016], [9.555, 2.252, 16.95], [10.182, 8.998, 11.227], [7.17, 9.148, 12.296], [1.202, 9.896, 5.932], [1.726, 8.403, 5.452], [6.926, 5.252, 10.709], [1.096, 9.805, 7.536], [4.09, 7.516, 8.616], [7.354, 10.024, 5.453], [7.438, 6.601, 11.481], [0.715, 1.364, 9.263], [0.616, 2.838, 9.99], [10.402, 6.494, 5.72], [3.984, 9.43, 22.38], [9.241, 9.425, 22.392], [5.131, 0.677, 22.814], [3.05, 9.29, 18.632], [1.542, 4.085, 19.161], [0.205, 2.425, 20.996], [1.559, 9.413, 17.266], [5.457, 5.929, 20.995], [5.127, 4.18, 22.81], [4.293, 9.589, 17.1], [3.98, 5.926, 22.38], [7.987, 2.425, 20.81], [0.066, 6.206, 13.839], [1.322, 0.677, 21.278], [6.813, 2.21, 17.15], [0.306, 7.811, 17.234], [1.089, 0.852, 15.396], [7.898, 6.066, 18.587], [0.208, 9.427, 20.997], [7.982, 5.929, 20.809], [1.548, 0.798, 19.081], [4.102, 0.753, 19.034], [3.957, 7.446, 18.518], [1.317, 7.676, 21.274], [5.719, 3.983, 17.284], [2.927, 2.446, 18.729], [6.853, 7.744, 19.188], [2.691, 0.682, 22.753], [0.275, 0.612, 17.48], [10.384, 7.671, 22.808], [2.702, 5.944, 18.729], [5.127, 7.677, 22.811], [8.427, 10.314, 14.413], [6.828, 0.688, 19.206], [7.945, 0.677, 22.771], [5.511, 0.549, 17.587], [3.982, 2.426, 22.382], [4.964, 2.931, 13.51], [2.73, 5.924, 20.791], [3.647, 0.826, 14.422], [1.318, 4.175, 21.275], [2.736, 9.438, 20.793], [1.271, 5.921, 17.27], [5.462, 9.43, 21.001], [8.231, 2.389, 18.649], [6.759, 4.066, 19.054], [2.687, 4.178, 22.749], [9.239, 2.423, 22.392], [0.202, 5.924, 20.992], [9.554, 9.511, 17.008], [7.942, 7.678, 22.766], [6.572, 4.178, 21.292], [10.384, 4.174, 22.81], [6.259, 5.921, 17.274], [2.734, 2.425, 20.792], [8.525, 6.03, 13.893], [2.688, 7.679, 22.743], [2.342, 3.238, 14.55], [8.185, 9.391, 18.688], [6.804, 4.252, 15.517], [9.236, 5.923, 22.391], [9.342, 0.669, 18.943], [7.941, 4.176, 22.766], [7.991, 9.435, 20.81], [0.211, 4.138, 17.069], [10.388, 0.674, 22.813], [6.914, 9.633, 17.185], [6.576, 0.678, 21.295], [1.617, 2.547, 17.133], [5.461, 2.427, 21.002], [6.572, 7.678, 21.292], [1.513, 7.69, 19.142], [9.322, 7.569, 18.645], [10.117, 2.638, 11.277], [10.246, 9.321, 14.178], [4.118, 2.134, 16.779], [5.536, 7.891, 17.518], [7.305, 6.001, 15.229], [0.077, 4.712, 15.185], [0.339, 7.619, 15.184], [2.427, 7.877, 10.866], [7.842, 9.094, 15.696], [5.518, 5.654, 13.807], [2.563, 1.856, 15.459], [7.885, 1.35, 12.309], [6.541, 7.601, 15.119], [8.603, 6.301, 16.527], [8.292, 1.573, 15.577], [5.331, 7.535, 13.489]]}, "structure_after_r2SCAN": {"cell_angstrom": [10.5, 10.5, 28.0], "elements": "O O O Si O Si O Si O O O Si Si O Si O Si O O Si O O O Si Si O O O Si Si O Si O Si O Si O Si O Si O O Si O Si O O O O Si O O O O O O O O O O Si O Si O Si O O O O O Si O Hf Hf O Hf O O O O O O Hf O Hf Hf O Hf O Hf O O O O O Hf Hf Hf O O Hf O Hf O O O O Hf Hf O O O Hf O O O Hf O O Hf O O O Hf O O O O O O Hf O Hf O O O Hf O O Hf O O Hf O O O Li O Li Mo O O Li Li O Mo O O O Li Li", "tags": "11101001101000111110100100000011100101010110010010110101001111001000111022211212212212111122111211121212112121212212112221222121211121221212122111111111111111111", "positions_angstrom": [[2.501, 5.993, 9.937], [3.748, 1.039, 11.783], [5.117, 0.201, 9.837], [3.048, 6.274, 8.417], [5.731, 5.755, 9.702], [3.704, 4.766, 5.952], [3.866, 1.414, 7.463], [3.89, 10.236, 10.784], [1.191, 5.589, 12.222], [5.513, 8.206, 5.338], [3.487, 4.37, 17.988], [8.765, 9.824, 6.27], [5.03, 0.634, 8.279], [2.208, 0.648, 5.514], [2.281, 4.956, 11.223], [-0.157, 8.082, 12.392], [5.625, 7.185, 8.938], [8.796, 8.632, 10.274], [8.525, 1.426, 9.746], [8.962, 6.721, 6.461], [8.684, 4.35, 18.206], [8.94, 5.704, 7.741], [10.147, 10.12, 5.426], [5.026, 4.452, 12.76], [7.987, 1.631, 8.257], [7.657, 6.452, 5.491], [0.04, 3.918, 8.898], [5.44, 9.821, 7.388], [5.764, 9.775, 5.781], [8.961, 4.293, 8.538], [3.837, 8.854, 11.563], [7.405, 8.225, 10.952], [1.959, 3.495, 10.579], [3.611, 1.467, 5.862], [2.461, 5.691, 5.349], [7.279, 0.121, 13.055], [8.666, 0.412, 7.46], [9.065, 1.418, 11.246], [1.766, 6.825, 7.596], [1.318, 10.331, 9.055], [6.324, 6.992, 7.535], [8.096, 4.498, 9.889], [4.464, 1.395, 13.172], [6.371, 1.542, 8.33], [6.106, 6.777, 5.929], [9.876, 0.076, 11.686], [8.414, 3.063, 7.608], [5.112, 5.533, 5.526], [2.83, -0.181, 9.532], [1.471, 6.856, 5.987], [6.283, 8.338, 9.814], [0.768, 9.137, 10.048], [4.819, 0.511, 5.186], [5.77, 0.518, 13.504], [8.879, 8.308, 6.866], [6.315, 4.262, 11.774], [3.632, 4.993, 7.573], [3.628, 3.132, 5.54], [3.724, 4.85, 11.908], [9.11, 2.328, 16.686], [10.083, 9.044, 11.158], [7.098, 9.225, 12.188], [1.202, 9.896, 5.932], [1.726, 8.403, 5.452], [6.925, 5.273, 10.692], [1.096, 9.805, 7.536], [4.09, 7.516, 8.616], [7.354, 10.024, 5.453], [7.465, 6.654, 11.378], [0.799, 1.363, 9.288], [0.617, 2.837, 9.99], [10.402, 6.494, 5.72], [3.416, 9.478, 22.066], [8.673, 9.473, 22.078], [4.563, 0.725, 22.5], [2.518, 9.35, 18.314], [1.007, 4.105, 18.824], [-0.364, 2.473, 20.681], [1.012, 9.432, 16.998], [4.888, 5.977, 20.681], [4.559, 4.228, 22.495], [3.748, 9.656, 16.782], [3.412, 5.974, 22.065], [7.419, 2.473, 20.495], [-0.18, 6.216, 13.674], [0.754, 0.725, 20.963], [6.345, 2.246, 16.845], [-0.231, 7.795, 17.042], [0.693, 0.803, 15.076], [7.401, 6.11, 18.311], [-0.361, 9.475, 20.683], [7.414, 5.976, 20.494], [0.994, 0.899, 18.733], [3.56, 0.799, 18.722], [3.446, 7.517, 18.202], [0.748, 7.724, 20.959], [5.25, 4.021, 16.953], [2.425, 2.51, 18.407], [6.291, 7.778, 18.87], [2.122, 0.73, 22.438], [-0.274, 0.611, 17.155], [9.816, 7.719, 22.493], [2.244, 5.995, 18.432], [4.558, 7.725, 22.496], [8.211, 10.447, 14.319], [6.273, 0.73, 18.902], [7.377, 0.725, 22.456], [4.982, 0.609, 17.272], [3.413, 2.474, 22.068], [4.76, 2.97, 13.405], [2.162, 5.971, 20.476], [3.43, 0.866, 14.33], [0.75, 4.223, 20.961], [2.167, 9.486, 20.478], [0.807, 5.964, 17.026], [4.894, 9.478, 20.686], [7.729, 2.437, 18.363], [6.212, 4.106, 18.734], [2.119, 4.226, 22.434], [8.67, 2.47, 22.078], [-0.366, 5.972, 20.678], [9.025, 9.486, 16.762], [7.373, 7.726, 22.451], [6.004, 4.226, 20.977], [9.816, 4.222, 22.495], [5.829, 5.972, 16.898], [2.166, 2.473, 20.477], [8.273, 6.014, 13.754], [2.12, 7.727, 22.428], [1.911, 3.11, 14.043], [7.626, 9.427, 18.393], [6.574, 4.242, 15.3], [8.668, 5.971, 22.077], [8.802, 0.701, 18.626], [7.372, 4.224, 22.451], [7.422, 9.483, 20.495], [-0.257, 4.187, 16.868], [9.82, 0.722, 22.498], [6.378, 9.68, 16.876], [6.008, 0.726, 20.98], [1.202, 2.643, 16.737], [4.893, 2.475, 20.687], [6.003, 7.726, 20.978], [0.993, 7.729, 18.856], [8.786, 7.624, 18.48], [10.114, 2.651, 11.276], [10.025, 9.393, 14.099], [3.681, 2.258, 16.512], [5.037, 7.962, 17.191], [6.992, 6.035, 15.012], [-0.202, 4.697, 14.954], [-0.03, 7.626, 15.002], [2.367, 7.897, 10.874], [7.484, 9.203, 15.484], [5.308, 5.721, 13.72], [2.116, 1.87, 15.145], [7.778, 1.438, 12.211], [6.327, 7.676, 14.846], [8.317, 6.302, 16.372], [7.756, 1.978, 15.306], [4.993, 7.733, 13.252]]}, "run_times": ["melt and quench of 2 cells with the learned potential PET-MAD, 64 runs (161 atoms): 2,026 to 5,312 s each on 4 vCPUs (AMD EPYC, Intel Xeon).", "r²SCAN relaxation, 128 runs (161 atoms): 101 to 1,311 s each on 16 vCPUs (AMD EPYC, Intel Xeon).", "HSE06 single point, 4 runs (161 atoms): 416 to 1,036 s each on 16 vCPUs (AMD EPYC, Intel Xeon)."]}